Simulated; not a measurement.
{"formula": "Zn3BeO4", "space_group": "Pmn2_1", "property": "point defect", "of": {"defect": "O vacancy", "site": ["O", "4b", 0.2231, 0.6817, 0.6047]}, "method": {"name": "HSE06 supercell at one k-point, with the atoms held where r²SCAN left them after a search in PBEsol, and corrected for its size", "program": "VASP 6.6.1, with our DFT code for the band gap and the permittivities, and pydefect 0.10.1 for the correction", "known_error": "Seven anion vacancies' levels were 0.5 eV from measured ones on average."}, "notes": ["Charges from +2 to 0 were calculated, in a supercell of 64 atoms whose images lie 9.6 Å apart. There, at one mean-value k-point, away from Γ, VASP relaxed nine defect structures with PBEsol, and then, with r²SCAN, the best at each charge that the defect held. A relaxation stops, often at its first step in the second functional, once it is predicted to gain under 4 meV more in the first or 8 meV in the second, and that gain is counted. One that runs out of steps may have up to 50 meV left. The size correction (after Kumagai and Oba) uses a static permittivity of 8.3 to 9.0 by axis. Of three sites it is on the one that is lowest at a charge of +2, by 0.04 and 0.11 eV in PBEsol. Its other charges were started only there, and on another site its levels may differ.", "The remaining notes are on the crystal's structure and ground state.", "The gap of an oxide of Zn, Cd, In or tetravalent Sn in r²SCAN is often half the real one."], "caution": "Some of these results are doubtful; see the notes after them.", "values": {"host_band_gap_eV": 3.48, "stable_charges": [2, 0], "further_charges_may_be_stable": true, "transition_levels": [{"charges": "+2/0", "above_valence_band_eV": 1.95, "below_conduction_band_eV": 1.54}]}, "structure": {"cell": {"a": 6.163, "b": 5.35, "c": 5.011}, "sites": [["Zn", "2a", 0, 0.1536, 0], ["Zn", "4b", 0.2476, 0.3283, 0.4979], ["Be", "2a", 0, 0.8273, 0.4966], ["O", "2a", 0, 0.1199, 0.6066], ["O", "2a", 0, 0.8229, 0.1689], ["O", "4b", 0.2231, 0.6817, 0.6047]], "relaxed_in": "r²SCAN", "starting_structure": "a calculated one from the Alexandria database"}, "ground_state": {"method": "r²SCAN", "program": "our DFT code", "energy_above_hull_meV_per_atom": 23, "magnetic_order": "none"}, "notes_on_the_results": {"notes": ["VASP then ran HSE06 on three of the defect's structures and on the perfect cell, with the atoms held. Those are the states that were stable in r²SCAN or might become so, and the hybrid hasn't tested any other charge. The valence-band top is the perfect cell's highest level, moved by r²SCAN's step from its k-point to the true top, and the gap of 3.5 eV is HSE06's by our DFT code.", "As the Fermi level rises through the gap, the defect's charge goes from +2 to 0. (+2/0) lies 1.95 eV above the valence-band top and 1.54 eV below the conduction-band bottom. It takes more than one electron at once (negative U), and there the charge +1 lies 0.23 eV higher. No negative state was found to be stable in the gap.", "Counting from the valence-band top, the study from r²SCAN's energies, in the same gap, has (+2/0) at 1.89 eV.", "At a charge of +2, its nearest Be (at first 1.67 Å away) moves about 0.45 Å outwards, and its 3 nearest Zn (at first 1.98 Å away) move about 0.45 Å outwards. At a charge of 0, its nearest Be (at first 1.67 Å away) moves about 0.4 Å outwards, and its 3 nearest Zn (at first 1.98 Å away) move about 0.25 Å inwards.", "No run was made at a negative charge, since the search stops where PBEsol shows no level of the defect's own for more electrons, so such a state isn't ruled out.", "HSE06 often makes so wide a gap too narrow, by a few tenths of an eV or, in the widest, by over 2 eV, so levels may lie further from one edge or both than is given, and one just inside the true gap may be missed.", "The remaining notes are on the crystal's structure and ground state.", "Learned potentials relaxed some other structures of this formula and put them higher, and DFT didn't calculate them, so one may still be lower."]}, "run_times": {"this_property": ["Our DFT code, r²SCAN single point (16 atoms, 72 k-points): 12 s on 4 vCPUs (AMD EPYC).", "Our DFT code, HSE06 single point (16 atoms, 64 k-points): 37 s on 16 vCPUs (AMD EPYC).", "Our DFT code, r²SCAN single point with band energies (16 atoms, 108 k-points, bands at 4 k-points): 17 s on 4 vCPUs (AMD EPYC).", "Our DFT code, r²SCAN DFPT Γ-point phonons, permittivity and Born charges with their ground state (16 atoms, 96 k-points, further k-points of its own for the field's response): 62 s on 16 vCPUs (AMD EPYC).", "pydefect, finite-size charge corrections, 10 runs: 2 to 3 s each on 4 vCPUs (AMD EPYC), summing to 21 s.", "Its runs, timed or not, include those on the perfect crystal, and the semilocal search for the defect's structures."]}}